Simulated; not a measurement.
{"formula": "Sc2ZrSn", "space_group": "P4/mmm", "property": "orbital make-up of the electronic states", "method": {"name": "r²SCAN, with Löwdin's projections of the states", "program": "our DFT code", "known_error": "In our tests on 61 crystals, our DFT code and VASP agreed within 0.05 eV on a centre and 1 point on a share nine times in ten, but another choice of orbitals often changes a share by 10 to 60% of itself, and typically moves a centre by 0.1 eV, or by 0.3 for an early metal's d and 0.7 for a metal's p."}, "notes": ["Our DFT code projects the states on free atoms' orbitals, made orthogonal by Löwdin's method, and our own script averages over energy, so counts and shares are approximate.", "A shell's centre is the mean energy of the middle 80% of its filled states, over all its element's atoms, and its marks are the means around their 10% and 90% points. Its count includes its share of the bonds, so a formally empty shell has one too.", "Energies are from the Fermi level, and states are counted down to −17 eV. A shell may have gaps between its marks, so its centre is a mean and needn't be a level. Weight in a distant band can pull a mark far out, and the centre too.", "Densities of states are of both spins, and are converged to about 5%, except beside narrow peaks and in dips. Those at the Fermi level are averaged over about 0.1 eV, so beside a steep edge they take in its tail.", "The rest of the states lies in shells that aren't named, such as most elements' outer s, or in no orbital, as between the atoms. Most metals' empty p shells aren't projected on, so their neighbours' counts and shares take in part of that weight.", "The d shell of Sc is wide enough to take in part of the neighbours' states, so its weight in the filled states and at the Fermi level can be too high.", "These states are calculated without spin–orbit coupling, which would split Sn 5p.", "The remaining notes are on the crystal's structure and ground state.", "r²SCAN can give a metal moments that are too large, or that the real one lacks, and can choose the wrong order."], "values": {"filled_shells": {"Sc 3d": {"electrons_per_atom": 1.8, "centre_eV": -1.44, "lower_mark_eV": -3.9, "upper_mark_eV": -0.2}, "Zr 4d": {"electrons_per_atom": 3.2, "centre_eV": -1.58, "lower_mark_eV": -3.8, "upper_mark_eV": -0.3}, "Sn 5s": {"electrons_per_atom": 1.4, "centre_eV": -8.08, "lower_mark_eV": -8.7, "upper_mark_eV": -6.3}, "Sn 5p": {"electrons_per_atom": 3.3, "centre_eV": -2.85, "lower_mark_eV": -4.3, "upper_mark_eV": -1.4}}, "states_at_the_fermi_level_per_eV_per_atom": 0.85, "mean_states_per_eV_per_atom_in_ranges_from_the_fermi_level": {"−1.5 to 0 eV": 0.76, "−0.3 to 0 eV": 0.78, "0 to 0.3 eV": 1.13, "0 to 1.5 eV": 1.06}, "shares_at_the_fermi_level_percent": {"Sc 3d": 51, "Zr 4d": 35, "Sn 5p": 5, "the rest": 9}, "states_at_the_fermi_level_per_eV_per_atom_of_its_element": {"Sc 3d": 0.87, "Zr 4d": 1.17, "Sn 5s": 0.007, "Sn 5p": 0.18}}, "structure": {"cell": {"a": 4.513, "c": 4.471}, "sites": [["Sc", "2e", 0, 0.5, 0.5], ["Zr", "1a", 0, 0, 0], ["Sn", "1c", 0.5, 0.5, 0]], "relaxed_in": "r²SCAN", "starting_structure": "a calculated one from the Alexandria database"}, "ground_state": {"method": "r²SCAN", "program": "our DFT code", "energy_above_hull_meV_per_atom": 86, "magnetic_order": "ferromagnetic"}, "notes_on_the_results": {"notes": ["Within 1.5 eV of the Fermi level the density of states, per eV and atom and averaged over about 0.1 eV, is highest (1.67) at +0.40 eV. It stays above half of that from −0.03 to +0.78 eV. Within 1.5 eV of the Fermi level it is lowest (0.56) at the lower end of that range."]}, "run_times": {"this_property": ["Our DFT code, r²SCAN single point with density of states (4 atoms, 8×8×8 k-mesh, 15×15×15 k-mesh for the density of states, spin-polarised): 24 s on 16 vCPUs (AMD EPYC)."]}}